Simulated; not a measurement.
{"formula": "CaAl6(SO4)4(OH)12", "space_group": "R-3m", "property": "orbital make-up of the electronic states", "method": {"name": "r²SCAN+rVV10, with Löwdin's projections of the states", "program": "our DFT code", "known_error": "In our tests on 61 crystals, our DFT code and VASP agreed within 0.05 eV on a centre and 1 point on a share nine times in ten, but another choice of orbitals often changes a share by 10 to 60% of itself, and typically moves a centre by 0.1 eV, or by 0.3 for an early metal's d and 0.7 for a metal's p."}, "notes": ["Our DFT code projects the states on free atoms' orbitals, made orthogonal by Löwdin's method, and our own script averages over energy, so counts and shares are approximate.", "A shell's centre is the mean energy of the middle 80% of its filled states, over all its element's atoms, and its marks are the means around their 10% and 90% points. Its count includes its share of the bonds, so a formally empty shell has one too.", "What a shell has below the lowest energy that is counted, as in the 2s bands of N, O and F, is left out, so its count can be short.", "Energies are from the valence-band top, and states are counted down to −12 eV. A shell may have gaps between its marks, so its centre is a mean and needn't be a level. Weight in a distant band can pull a mark far out, and the centre too.", "The shares of the highest filled and the lowest empty state are means over any states that are degenerate with them. Those within 0.3 eV can differ, since a flatter band nearby can outweigh that state.", "The empty d shell of Ca is projected on for the shares, and not for the counts.", "The d shell of Ca is wide enough to take in part of the neighbours' states, so its weight in the filled states can be too high.", "The remaining notes are on the crystal's structure and ground state.", "The gap in r²SCAN+rVV10 is typically 20 to 30% too narrow, by our tests."], "caution": "Some of these results are doubtful; see the notes after them.", "values": {"filled_shells": {"Al 3p": {"electrons_per_atom": 0.7, "centre_eV": -4.79, "lower_mark_eV": -8.3, "upper_mark_eV": -2.0}, "H 1s": {"electrons_per_atom": 0.3, "centre_eV": -5.7, "lower_mark_eV": -7.3, "upper_mark_eV": -3.7}, "S 3p": {"electrons_per_atom": 1.2, "centre_eV": -6.68, "lower_mark_eV": -7.7, "upper_mark_eV": -3.8}, "O 2p": {"electrons_per_atom": 5.0, "centre_eV": -3.12, "lower_mark_eV": -7.0, "upper_mark_eV": -0.7}}, "shares_within_0.3_eV_of_the_valence_band_top_percent": {"O 2p": 98, "the rest": 1}, "shares_within_0.3_eV_of_the_conduction_band_bottom_percent": {"H 1s": 16, "Ca 3d": 7, "O 2p": 5, "Al 3p": 3, "S 3p": 1, "the rest": 69}, "shares_of_the_highest_filled_state_percent": {"O 2p": 99, "the rest": 1}, "shares_of_the_lowest_empty_state_percent": {"H 1s": 17, "Ca 3d": 5, "O 2p": 3, "Al 3p": 1, "the rest": 74}}, "structure": {"cell": {"a": 6.962, "c": 32.873}, "sites": [["Ca", "3a", 0, 0, 0], ["Al", "18h", 0.1653, 0.8347, 0.5842], ["H", "18h", 0.1339, 0.8661, 0.7239], ["H", "18h", 0.1445, 0.8555, 0.2199], ["S", "6c", 0, 0, 0.1519], ["S", "6c", 0, 0, 0.3429], ["O", "6c", 0, 0, 0.1963], ["O", "6c", 0, 0, 0.2986], ["O", "18h", 0.116, 0.884, 0.1368], ["O", "18h", 0.1159, 0.8841, 0.6419], ["O", "18h", 0.1213, 0.8787, 0.9353], ["O", "18h", 0.1298, 0.8702, 0.4267]], "relaxed_in": "r²SCAN+rVV10", "starting_structure": "a calculated one from the Materials Project"}, "ground_state": {"method": "r²SCAN+rVV10", "program": "our DFT code", "energy_above_hull_meV_per_atom": 0, "magnetic_order": "none"}, "notes_on_the_results": {"notes": ["The rest of the states lies in shells that aren't named, such as most elements' outer s, or in no orbital, as between the atoms. At the conduction-band bottom it is so large that the named shells are a poor description. Most metals' empty p shells aren't projected on, so their neighbours' counts and shares take in part of that weight."]}, "run_times": {"this_property": ["Our DFT code, r²SCAN+rVV10 single point with density of states, 2 runs (51 atoms, 5×5×5 k-mesh, 10×10×10 k-mesh for the density of states): 60 to 75 s each on 16 vCPUs (AMD EPYC).", "Of these, the runs added for the analysis of the shells (methods run: r²SCAN+rVV10) used 20 vCPU-minutes.", "Of these, the runs added for the analysis of the band edges (methods run: r²SCAN+rVV10) used 16 vCPU-minutes.", "A calculation may also rest on runs that weren't added for it."]}}